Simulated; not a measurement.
{"formula": "Ra2SeS", "space_group": "R-3m", "property": "electric field gradients and quadrupole couplings", "method": {"name": "r²SCAN+rVV10", "program": "dft", "known_error": "In our tests on 74 crystals, 83 quadrupole couplings of various elements lay typically 10% from the measured ones, and within 25% four times in five, though small ones can be far off."}, "notes": ["The gradients are for atoms at rest. Vzz is the tensor's principal value of largest size. A coupling is the size of eQVzz/h, for the isotope's tabulated quadrupole moment Q (Stone, IAEA, INDC(NDS)-0833, 2021).", "We haven't compared a gradient at Ra with measurement, so the known error doesn't cover it.", "The values leave out spin–orbit coupling.", "The remaining notes are on the crystal's structure and ground state.", "Nearly all the compounds of Ra from which the hull is built are copies of like elements' compounds, so a missing competing phase is likelier than usual.", "The gap in r²SCAN+rVV10 is typically 20 to 30% too narrow, by our tests.", "With spin–orbit coupling a gap in r²SCAN+rVV10 is usually too narrow, so it needn't be nearer the real one than the gap without."], "values": {"sites": {"Ra": {"Vzz_1e21_V_per_m2": 0.26, "asymmetry": 0.0}, "Se": {"Vzz_1e21_V_per_m2": 0.72, "asymmetry": 0.0}, "S": {"Vzz_1e21_V_per_m2": -0.28, "asymmetry": 0.0, "Vzz_axis": "along c", "isotope": "33S", "quadrupole_coupling_size_MHz": 0.465, "highest_NQR_line_MHz": 0.233}}}, "structure": {"cell": {"a": 4.732, "c": 23.197}, "sites": [["Ra", "6c", 0, 0, 0.2473], ["Se", "3a", 0, 0, 0], ["S", "3b", 0, 0, 0.5]], "relaxed_in": "r²SCAN+rVV10", "starting_structure": "a guess, made by putting other elements into another crystal's structure, with its cell estimated from like compounds, by learned potentials and a fit to DFT's volumes"}, "ground_state": {"method": "r²SCAN+rVV10", "program": "dft", "energy_above_hull_meV_per_atom": 4, "magnetic_order": "none"}, "notes_on_the_results": {"notes": ["By Löwdin's projections, S's p orbital along the axis of Vzz holds 1.62 electrons, and the two across it 1.61 each on average. These counts move charge from anions to cations, so they compare only between sites with like neighbours, and to about 0.03 electron. In our tests an imbalance of under 0.2 electron followed the gradient poorly."]}, "run_times": {"this_property": ["r²SCAN+rVV10 single point with electric field gradients (4 atoms, 256 k-points): 6 s on 4 vCPUs (AMD EPYC).", "r²SCAN+rVV10 single point (4 atoms, 256 k-points): 8 s on 4 vCPUs (AMD EPYC).", "Together these used 56 vCPU-seconds."]}}